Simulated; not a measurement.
{"formula": "Ce4C2IBr4", "space_group": "C2/m", "property": "band gap", "method": {"name": "HSE06, without phonons or spin–orbit coupling", "program": "dft", "known_error": "In our tests HSE06 left no gap in two magnets that are measured to have one of about 1 eV or more."}, "notes": ["The calculation keeps the crystal's symmetry, so it could miss a gap that needs orbitals or charges to order, or atoms to pair.", "The remaining notes are on the crystal's structure and ground state.", "r²SCAN leaves the 4f electron of trivalent Ce at the Fermi level, which can make an insulator a metal. A partly filled 4f shell has several states in r²SCAN, and a calculation can end in one that is up to 0.1 eV per atom above the lowest.", "Without a U, r²SCAN+rVV10 can turn an insulating oxide or halide with moments into a metal.", "r²SCAN+rVV10 can give a metal moments that are too large, or that the real one lacks, and can choose the wrong order."], "caution": "The crystal's structure or ground state is in some doubt; see the notes after the results.", "structure": {"cell": {"a": 19.295, "b": 3.959, "c": 8.566, "beta": 108.21}, "sites": [["Ce", "4i", 0.163, 0, 0.6185], ["Ce", "4i", 0.5009, 0, 0.693], ["C", "4i", 0.0386, 0, 0.5278], ["I", "2a", 0, 0, 0], ["Br", "4i", 0.3344, 0, 0.6535], ["Br", "4i", 0.3352, 0, 0.1187]], "relaxed_in": "r²SCAN+rVV10", "starting_structure": "a calculated one from the Open Quantum Materials Database"}, "values": {"band_gap_eV": 0.0}, "ground_state": {"method": "r²SCAN+rVV10", "program": "dft", "energy_above_hull_meV_per_atom": 1, "band_gap_eV": 0.0, "band_gap_with_spin_orbit_eV": 0.0, "magnetic_order": "ferrimagnetic", "kind_of_order_is_decided_in_this_method": false}, "notes_on_the_results": {"notes": ["Neither spin has a gap at the Fermi level in HSE06.", "The remaining notes are on the crystal's structure and ground state.", "The magnetic order is undecided, since the lowest states are too close to rank with confidence."]}, "run_times": {"this_property": ["HSE06 single point with band energies (11 atoms, 63 k-points, bands at 14 k-points, spin-polarised): 1.7 h on 32 vCPUs (Intel Xeon).", "PBEsol+U single point, with its SCF unconverged, 2 runs (11 atoms, 12 k-points, spin-polarised): 8.6 to 11 min each on 4 vCPUs (Intel Xeon).", "PBEsol+U single point (11 atoms, 12 k-points, spin-polarised): 5.6 min on 16 vCPUs (Intel Xeon).", "PBEsol+U single point (11 atoms, 12 k-points, spin-polarised): 2.6 min on 4 vCPUs (Intel Xeon).", "PBEsol+U search for the lowest filling of the orbitals (11 atoms, 12 k-points, spin-polarised, light settings): 2.2 min on 4 vCPUs (Intel Xeon).", "HSE06 single point with band energies, with its SCF unconverged, 2 runs (11 atoms, 63 k-points, bands at 14 k-points, spin-polarised): 3.0 to 6.0 min each on 32 vCPUs (Intel Xeon).", "Together these used 63 vCPU-hours."]}}